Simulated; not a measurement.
{"formula": "Y2Rh2ZnAl", "space_group": "Ibam", "property": "relaxed structure and formation energy", "method": {"name": "r²SCAN", "program": "dft", "known_error": "On alloys and other crystals with few anions or none in our tests, it missed measured formation enthalpies by 0.05 eV per atom and volumes by 1.5% on average. Its competing phases and elements may have used any of our builds. Put on one zero, their energies agreed within 0.13 meV per atom in nine of ten, but about one magnetic run in fifty ended in another state."}, "notes": ["A learned potential took the relaxation's first steps, and DFT finished it. No distortion of lower symmetry was looked for, except any that an order of spins or orbitals brings, so the crystal may be unstable against one.", "The hull is built from a list of measured and predicted phases of these elements, in the same method. Most of those were relaxed by a learned potential and then loosely by DFT, which in a few left the potential's cell as it was.", "In our tests the cohesive energies of 22 transition metals missed by 0.4 eV per atom on average, and a compound carries its elements' errors in proportion.", "The states at the Fermi level are averaged over about 0.1 eV.", "The formation energy is relative to hcp Y (ferromagnetic in r²SCAN, unlike the real metal; the moments lower that metal by about 40 meV per Y atom), fcc Rh, hcp Zn and fcc Al.", "Our list of phases has no other structure of this formula, so none was compared."], "structure": {"cell": {"a": 5.659, "b": 14.273, "c": 5.723}, "sites": [["Y", "8j", 0.2358, 0.1703, 0], ["Rh", "8j", 0.2306, 0.3858, 0], ["Zn", "4a", 0, 0, 0.25], ["Al", "4b", 0.5, 0, 0.25]], "relaxed_in": "r²SCAN", "before_relaxation": {"source": "a calculated one from the Alexandria database", "space_group": "Ibam", "cell": {"a": 5.72, "b": 14.321, "c": 5.725}, "sites": [["Y", "8j", 0.2328, 0.1713, 0], ["Rh", "8j", 0.2273, 0.3838, 0], ["Zn", "4a", 0, 0, 0.25], ["Al", "4b", 0.5, 0, 0.25]]}}, "values": {"formation_energy_eV_per_atom": -0.784, "energy_above_hull_meV_per_atom": 70, "cohesive_energy_eV_per_atom": 4.82, "band_gap_eV": 0.0, "states_at_fermi_level_per_eV_per_atom": 0.6, "unenhanced_sommerfeld_coefficient_mJ_per_K2_per_mol_of_atoms": 1.41, "density_g_per_cm3": 6.84, "volume_Å3_per_atom": 19.26, "magnetic_order": "none", "dimensions_of_bonding": 3, "is_polar": false, "nearest_neighbours_Å": {"Rh–Al": 2.53, "Rh–Zn": 2.65, "Y–Rh": 2.91}, "neighbours": {"Y": "5 Rh at 2.91 to 3.08 Å, 2 Zn at 3.12 Å, 2 Al at 3.19 Å and 4 Y (2 at 3.63 and 2 at 3.66 Å)", "Rh": "2 Al at 2.53 Å, 2 Zn at 2.65 Å and 5 Y at 2.91 to 3.08 Å", "Zn": "4 Rh at 2.65 Å, 2 Al at 2.83 Å, 2 Zn at 2.86 Å and 4 Y at 3.12 Å [distorted cuboctahedron]", "Al": "4 Rh at 2.53 Å, 2 Zn at 2.83 Å, 2 Al at 2.86 Å and 4 Y at 3.19 Å [distorted cuboctahedron]"}, "shortest_distances_of_other_pairs_Å": {"Rh–Rh": 3.87}, "lowest_mixture_of_other_formulas": [{"formula": "YRhAl", "space_group": "Pnma", "share_of_atoms": 0.5, "formation_energy_eV_per_atom": -0.956, "structure_is_by_analogy": true}, {"formula": "YRhZn", "space_group": "Pnma", "share_of_atoms": 0.5, "formation_energy_eV_per_atom": -0.753, "structure_is_from": "the Materials Project"}], "energy_above_that_mixture_meV_per_atom": 70}, "notes_on_the_results": {"notes": ["No lower state came from starting with parallel or opposed spins."]}, "run_times": {"relaxation_and_ground_state": ["The learned potential PET-MAD, first guess at the structure, which DFT may not use (12 atoms): 10 s on 4 vCPUs (Intel Xeon).", "r²SCAN single point, 8 runs (12 atoms): from 11 s (160 k-points, light settings) to 28 s (147 k-points, spin-polarised, light settings) on 4 vCPUs (AMD EPYC), summing to 2.7 min.", "r²SCAN single point, 4 runs: from 10 s (12 atoms, 147 k-points, spin-polarised, light settings) to 25 s (24 atoms, 80 k-points, spin-polarised, light settings) on 16 vCPUs (AMD EPYC), summing to 62 s.", "r²SCAN relaxation (12 atoms, 160 k-points, 7 steps): 15 s on 16 vCPUs (AMD EPYC).", "r²SCAN single point with band energies (12 atoms, 200 k-points, bands at 169 k-points): 12 s on 16 vCPUs (AMD EPYC).", "Together these used 35 vCPU-minutes."]}}